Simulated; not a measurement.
{"molecule": "ReO2F", "what": "How fluorodioxorhenium ionises, takes up an electron and breaks into ions, in the gas", "formula": "FO2Re", "about": "Each species is calculated as one molecule in vacuum, in its lowest form found. Molecules are chosen to fill series, and some have never been made.", "series": ["The ions of MO2F, in the gas", "The ions of ReO2X, in the gas", "The ions of ReOₙF, in the gas", "The ions of ReO2Fₙ, in the gas", "Ions by the loss of O from MO2F, in the gas", "Ions by the loss of O from ReO2X, in the gas", "Ions by the loss of O from ReOₙF, in the gas", "Ions by the loss of O from ReO2Fₙ, in the gas", "Ions by the loss of F from MO2F, in the gas", "Ions by the loss of X from ReO2X, in the gas", "Ions by the loss of F from ReOₙF, in the gas", "Ions by the loss of F from ReO2Fₙ, in the gas"], "method": {"program": "PySCF 2.15.1, with density fitting. Our own code converges most of its orbitals, by direct minimisation, moves the atoms, and does some of its sums in a faster order.", "structures": "Relaxed in ωB97X-D3(BJ) and def2-TZVP (def2-SVP on C and H past 12 atoms), with core potentials beyond Kr, and with diffuse s and p functions for an anion. Differences of its forces gave the harmonic vibrations. Hirshfeld's charges and spins rest on spherical, spin-restricted Hartree–Fock atoms in their ground configurations, with fractional fillings.", "search": "A neutral's shapes, conformers and spins were searched with the learned potential OrbMol-v2, and then with DFT. Each ion was relaxed in its likely spins, first in def2-SVP, from the neutral's structure, from forms that the potential proposed and, with up to 8 atoms, from stretched and bent ones. It's the lowest form that any start reached, even if its bonds changed. Other isomers weren't searched for, and may lie lower.", "energies": "Differences of single points on those structures, with all electrons and scalar relativity (X2C), in x2c-TZVPPall with diffuse s, p and d functions (on H, x2c-TZVPall with a diffuse s). Each electronic state is the lowest found in ωB97X-D3(BJ), and the other methods start from it. Open shells are unrestricted, and so is a singlet where that was found to lower it. The main method is ωB97M-V, whose VV10 term is added after convergence, and B2GP-PLYP is a double hybrid. Each species has the spin that is lowest in ωB97M-V, unless all three other functionals put another lower. PBE0, and r²SCAN more so, tend to spread a hole or an extra electron too widely, which makes such ions too stable. An anion counts only if it holds its electron, in ωB97M-V and at its own structure, since the energy of one that doesn't depends on the basis.", "CCSD(T)": "On BHandHLYP's determinant of the same state, in x2c-QZVPPall with diffuse s to f functions (on H, x2c-TZVPPall with diffuse s and p). The empty orbitals are cut to the natural ones with fillings over about 10⁻⁴, and MP2 adds the rest. The valence is correlated, with the outer core of groups 1 to 12 and the filled d shell of groups 13 and 14. It isn't extrapolated to a complete basis.", "shared_terms": "Every method's value includes the same spin–orbit shift, from two-component X2C with Boettger's screening, in a split-valence basis, with 30% exact and 70% non-collinear Slater exchange, whose spin part is scaled where a transition metal's spin would otherwise change. In tests that scaling itself lowered a state by up to 0.14 eV (2% of an ionisation energy), and which states had it isn't recorded. The shift can also miss much of a degenerate level's lowering, which matters most in small radicals of heavy metals. Adiabatic values and thresholds are for 0 K, with the same unscaled zero-point energies. Vertical ones have none. An affinity is positive where the anion lies below the neutral."}, "checks_against_measurements": ["On 24 measured vertical ionisation energies of transition metals' compounds (d⁰ and d¹⁰ halides and oxides, metallocenes and two carbonyls), ωB97M-V is off by a mean of 0.22 eV (2.3%), which passes the limit of 5% that was set beforehand, as do its trends. It had no case like this one, so this counts as unchecked.", "On 23 measured adiabatic ionisation energies of transition metals' compounds (small oxides, carbonyls, Cp compounds and three monofluorides), ωB97M-V is off by a mean of 0.22 eV (2.9%), which passes the limit of 5% that was set beforehand, as do its trends. It had no case like this one, so this counts as unchecked.", "On 36 measured adiabatic electron affinities of transition metals' compounds (mostly oxides and carbonyls, with only two halides), ωB97M-V is off by a mean of 0.20 eV (9.8%), which passes the limit of 12% that was set beforehand, as do its trends. It had no case like this one, so this counts as unchecked.", "On 14 measured vertical detachment energies (two thirds of them of metal halides' closed-shell anions), ωB97M-V is off by a mean of 0.13 eV (2.7%), but that is too few to judge. It gave no value for 1 more. Its mean signed error is -2.0%, and its largest is 0.22 eV. Its differences between related molecules are 17% off, and 5 of the 5 that are clearly not zero have the right sign. The other methods' mean errors are PBE0-D3(BJ) 11.1% on 14, r²SCAN-D4 15.0% on 14, B2GP-PLYP-D3(BJ) 5.4% on 14, CCSD(T) 1.2% on 14.", "On 16 measured thresholds of dissociative ionisation (of halomethanes, three hydrides and three carbonyls), ωB97M-V is off by a mean of 0.25 eV (2.1%), which passes the limit of 3% that was set beforehand, as do its trends. It had no case like this one, so this counts as unchecked.", "Vertical affinities and the other thresholds have no check of their own."], "check_of_the_search": "120 of these molecules, of up to 25 atoms, were drawn at random and calculated again from other starts, with twice the search. Of 63 main-group ones, 59 kept their ionisation energies and adiabatic affinity within 0.05 eV (about 0.5% of an ionisation energy), and in 1 a value changed by over 0.2 eV or only one search found the ion. Of 57 with a transition metal, 54 kept their ionisation energies and adiabatic affinity within 0.05 eV (about 0.5% of an ionisation energy), and in none a value changed by over 0.2 eV or only one search found the ion.", "check_in_a_second_code": "Psi4 1.11 repeated ωB97M-V's single points for 56 small molecules drawn at random, from its own first guess and with no search for the electronic state. Of 99 adiabatic ionisation energies and affinities, 88 agree within 0.02 eV (about 0.2% of an ionisation energy, or 1% of an affinity), and 9 differ by over 0.1 eV. In 8 of those Psi4's total energies are the higher, as they would be if it stopped in a higher state. The median difference is 0.3 meV. ", "doubts": ["Some of these results are doubtful; see the notes after them."], "ionisation": {"vertical_ionisation_energy": {"eV": {"ωB97M-V": 10.45, "PBE0-D3(BJ)": 10.28, "r²SCAN-D4": 10.11, "B2GP-PLYP-D3(BJ)": 10.9, "CCSD(T)": 10.29}, "agreement": "They agree on its sign, and span 0.79 eV (8% of ωB97M-V's).", "of_which_eV": {"spin–orbit": 0.09}}, "adiabatic_ionisation_energy": {"eV": {"ωB97M-V": 10.29, "PBE0-D3(BJ)": 10.1, "r²SCAN-D4": 9.93, "B2GP-PLYP-D3(BJ)": 10.19, "CCSD(T)": 10.18}, "agreement": "They agree on its sign, and span 0.36 eV (3% of ωB97M-V's).", "of_which_eV": {"zero-point": 0.01, "spin–orbit": 0.06}}, "the_ion's_relaxation_from_the_neutral's_structure_in_ωB97M-V_eV": -0.14, "the_orbital_that_is_emptied_in_ωB97M-V": {"percent_on": {"Re 5d": 62, "Re 6s": 29, "O 2p": 8}, "rms_radius_Å": 1.3, "without_that_electron_it_is_a": "doublet"}}, "attachment": {"vertical_electron_affinity": {"eV": {"ωB97M-V": 1.92, "PBE0-D3(BJ)": 1.9, "r²SCAN-D4": 1.78, "B2GP-PLYP-D3(BJ)": 1.67, "CCSD(T)": 1.72}, "agreement": "They agree on its sign, and span 0.25 eV (13% of ωB97M-V's).", "of_which_eV": {"spin–orbit": -0.05}}, "adiabatic_electron_affinity": {"eV": {"ωB97M-V": 2.25, "PBE0-D3(BJ)": 2.19, "r²SCAN-D4": 2.12, "B2GP-PLYP-D3(BJ)": 2.04, "CCSD(T)": 2.12}, "agreement": "They agree on its sign, and span 0.21 eV (9% of ωB97M-V's).", "of_which_eV": {"zero-point": 0.02, "spin–orbit": -0.07}}, "anion's_vertical_detachment_energy": {"eV": {"ωB97M-V": 2.62, "PBE0-D3(BJ)": 2.55, "r²SCAN-D4": 2.37, "B2GP-PLYP-D3(BJ)": 2.42, "CCSD(T)": 2.43}, "agreement": "They agree on its sign, and span 0.25 eV (10% of ωB97M-V's).", "of_which_eV": {"spin–orbit": -0.13}}, "the_ion's_relaxation_from_the_neutral's_structure_in_ωB97M-V_eV": -0.32, "the_extra_electron's_orbital_in_the_relaxed_anion_in_ωB97M-V": {"percent_on": {"Re 5d": 71, "O 2p": 16, "F 2p": 7}, "rms_radius_Å": 1.4, "note": "One of the two states is a broken-symmetry singlet, which can make this orbital too local.", "without_that_electron_it_is_a": "singlet"}}, "breaking": {"a_threshold_is": "The least energy that an electron has to bring, for two parts at rest in their lowest forms. An ion can appear later than that, since no barrier or rate of breaking is calculated, and attachment happens only at the molecule's resonances, which aren't calculated either. A negative threshold means that the step gives out energy. To break a bond into neutrals or an ion pair, an electron usually has to excite the molecule first, which can take several eV more than the energy given. Only the breaks that are listed were calculated, and another, such as one within a ligand or the loss of H2 or HX, may need less.", "breaks": [{"parts": [{"species": "ReOF", "name": "fluorooxorhenium", "spins": {"ReOF": "triplet", "ReOF⁺": "quartet", "ReOF⁻": "doublet"}, "in_ωB97M-V_eV": {"adiabatic ionisation energy": 9.28, "adiabatic electron affinity": 2.23}}, {"species": "O", "name": "oxygen atom", "spins": {"O": "triplet", "O⁺": "quartet", "O⁻": "doublet"}, "in_ωB97M-V_eV": {"adiabatic ionisation energy": 13.79, "adiabatic electron affinity": 1.47}}], "thresholds": [{"bond dissociation energy at 0 K": "ReO2F → ReOF + O", "eV": {"ωB97M-V": 6.72, "PBE0-D3(BJ)": 6.76, "r²SCAN-D4": 7.14, "B2GP-PLYP-D3(BJ)": 7.15, "CCSD(T)": 6.96}, "agreement": "They agree on its sign, and span 0.43 eV (6% of ωB97M-V's).", "of_which_eV": {"zero-point": -0.1, "spin–orbit": -0.03}}, {"dissociative ionisation": "e⁻ + ReO2F → ReOF⁺ + O + 2 e⁻", "eV": {"ωB97M-V": 15.99, "PBE0-D3(BJ)": 15.83, "r²SCAN-D4": 16.17, "B2GP-PLYP-D3(BJ)": 16.37, "CCSD(T)": 16.07}, "agreement": "They agree on its sign, and span 0.54 eV (3% of ωB97M-V's).", "of_which_eV": {"zero-point": -0.09, "spin–orbit": 0.08}, "dissociation_energy_of_ReO2F⁺_into_these_in_ωB97M-V_eV": 5.7}, {"dissociative ionisation": "e⁻ + ReO2F → ReOF + O⁺ + 2 e⁻", "eV": {"ωB97M-V": 20.5, "PBE0-D3(BJ)": 20.59, "r²SCAN-D4": 20.83, "B2GP-PLYP-D3(BJ)": 20.8, "CCSD(T)": 20.46}, "agreement": "They agree on its sign, and span 0.37 eV (2% of ωB97M-V's).", "of_which_eV": {"zero-point": -0.1, "spin–orbit": -0.03}, "dissociation_energy_of_ReO2F⁺_into_these_in_ωB97M-V_eV": 10.21}, {"dissociative attachment": "e⁻ + ReO2F → ReOF⁻ + O", "eV": {"ωB97M-V": 4.48, "PBE0-D3(BJ)": 4.63, "r²SCAN-D4": 5.07, "B2GP-PLYP-D3(BJ)": 4.88, "CCSD(T)": 4.64}, "agreement": "They agree on its sign, and span 0.59 eV (13% of ωB97M-V's).", "of_which_eV": {"zero-point": -0.11, "spin–orbit": -0.17}, "dissociation_energy_of_ReO2F⁻_into_these_in_ωB97M-V_eV": 6.73}, {"dissociative attachment": "e⁻ + ReO2F → ReOF + O⁻", "eV": {"ωB97M-V": 5.25, "PBE0-D3(BJ)": 5.39, "r²SCAN-D4": 5.65, "B2GP-PLYP-D3(BJ)": 5.78, "CCSD(T)": 5.57}, "agreement": "They agree on its sign, and span 0.53 eV (10% of ωB97M-V's).", "of_which_eV": {"zero-point": -0.1, "spin–orbit": -0.03}, "dissociation_energy_of_ReO2F⁻_into_these_in_ωB97M-V_eV": 7.49}, {"ion pair": "e⁻ + ReO2F → ReOF⁺ + O⁻ + e⁻", "eV": {"ωB97M-V": 14.52, "PBE0-D3(BJ)": 14.46, "r²SCAN-D4": 14.69, "B2GP-PLYP-D3(BJ)": 14.99, "CCSD(T)": 14.68}, "agreement": "They agree on its sign, and span 0.53 eV (4% of ωB97M-V's).", "of_which_eV": {"zero-point": -0.09, "spin–orbit": 0.08}}]}, {"parts": [{"species": "ReO2", "name": "rhenium dioxide", "spins": {"ReO2": "quartet", "ReO2⁺": "triplet", "ReO2⁻": "triplet"}, "in_ωB97M-V_eV": {"adiabatic ionisation energy": 9.34, "adiabatic electron affinity": 2.61}}, {"species": "F", "name": "fluorine atom", "spins": {"F": "doublet", "F⁺": "triplet", "F⁻": "singlet"}, "in_ωB97M-V_eV": {"adiabatic ionisation energy": 17.43, "adiabatic electron affinity": 3.34}}], "thresholds": [{"bond dissociation energy at 0 K": "ReO2F → ReO2 + F", "eV": {"ωB97M-V": 6.06, "PBE0-D3(BJ)": 5.84, "r²SCAN-D4": 6.07, "B2GP-PLYP-D3(BJ)": 6.14, "CCSD(T)": 6.04}, "agreement": "They agree on its sign, and span 0.30 eV (5% of ωB97M-V's).", "of_which_eV": {"zero-point": -0.08, "spin–orbit": 0.04}}, {"dissociative ionisation": "e⁻ + ReO2F → ReO2⁺ + F + 2 e⁻", "eV": {"ωB97M-V": 15.4, "PBE0-D3(BJ)": 15.14, "r²SCAN-D4": 15.24, "B2GP-PLYP-D3(BJ)": 15.1, "CCSD(T)": 15.22}, "agreement": "They agree on its sign, and span 0.30 eV (2% of ωB97M-V's).", "of_which_eV": {"zero-point": -0.06, "spin–orbit": 0.0}, "dissociation_energy_of_ReO2F⁺_into_these_in_ωB97M-V_eV": 5.11}, {"dissociative ionisation": "e⁻ + ReO2F → ReO2 + F⁺ + 2 e⁻", "eV": {"ωB97M-V": 23.49, "PBE0-D3(BJ)": 23.27, "r²SCAN-D4": 23.59, "B2GP-PLYP-D3(BJ)": 23.51, "CCSD(T)": 23.36}, "agreement": "They agree on its sign, and span 0.32 eV (1% of ωB97M-V's).", "of_which_eV": {"zero-point": -0.08, "spin–orbit": 0.04}, "dissociation_energy_of_ReO2F⁺_into_these_in_ωB97M-V_eV": 13.2}, {"dissociative attachment": "e⁻ + ReO2F → ReO2⁻ + F", "eV": {"ωB97M-V": 3.45, "PBE0-D3(BJ)": 3.48, "r²SCAN-D4": 3.79, "B2GP-PLYP-D3(BJ)": 3.7, "CCSD(T)": 3.57}, "agreement": "They agree on its sign, and span 0.34 eV (10% of ωB97M-V's).", "of_which_eV": {"zero-point": -0.09, "spin–orbit": 0.0}, "dissociation_energy_of_ReO2F⁻_into_these_in_ωB97M-V_eV": 5.7}, {"dissociative attachment": "e⁻ + ReO2F → ReO2 + F⁻", "eV": {"ωB97M-V": 2.73, "PBE0-D3(BJ)": 2.62, "r²SCAN-D4": 2.78, "B2GP-PLYP-D3(BJ)": 2.79, "CCSD(T)": 2.69}, "agreement": "They agree on its sign, and span 0.17 eV (6% of ωB97M-V's).", "of_which_eV": {"zero-point": -0.08, "spin–orbit": 0.04}, "dissociation_energy_of_ReO2F⁻_into_these_in_ωB97M-V_eV": 4.97}, {"ion pair": "e⁻ + ReO2F → ReO2⁺ + F⁻ + e⁻", "eV": {"ωB97M-V": 12.07, "PBE0-D3(BJ)": 11.92, "r²SCAN-D4": 11.96, "B2GP-PLYP-D3(BJ)": 11.75, "CCSD(T)": 11.87}, "agreement": "They agree on its sign, and span 0.32 eV (3% of ωB97M-V's).", "of_which_eV": {"zero-point": -0.06, "spin–orbit": 0.0}}]}], "notes": ["In ωB97M-V the lowest dissociative ionisation here is e⁻ + ReO2F → ReO2⁺ + F + 2 e⁻, at 15.40 eV. It's the lowest in the other methods too.", "In ωB97M-V the lowest dissociative attachment here is e⁻ + ReO2F → ReO2 + F⁻, at 2.73 eV. It's the lowest in the other methods too."]}, "structures": [{"species": "ReO2F", "spin": "singlet", "spins_relaxed": ["singlet", "triplet"], "starts_relaxed": {"by the learned potential": 34, "by DFT": 10}, "in_ωB97X-D3(BJ)": {"parts": [{"part": "Re", "count": 1, "Hirshfeld_charge_e": 0.69}, {"part": "O", "count": 2, "distances_Å": {"Re–O": 1.673}, "Hirshfeld_charge_e": -0.26}, {"part": "F", "count": 1, "distances_Å": {"Re–F": 1.838}, "Hirshfeld_charge_e": -0.17}], "angles_degrees": {"F–Re–O": [124], "O–Re–O": [112]}, "zero_point_energy_eV": 0.223, "harmonic_wavenumbers_cm⁻¹": "136 209 344 723 1058 1125", "atoms_Å": "Re 0.000 0.000 0.000; O -1.039 -0.742 -1.081; O 1.562 -0.585 -0.126; F -0.514 1.307 1.186"}}, {"species": "ReO2F⁺", "spin": "doublet", "⟨S²⟩_in_ωB97M-V": 0.76, "starts_relaxed": {"by the learned potential": 20, "by DFT": 8}, "in_ωB97X-D3(BJ)": {"parts": [{"part": "Re", "count": 1, "Hirshfeld_charge_e": 1.25, "Hirshfeld_spin": 0.93}, {"part": "O", "count": 2, "distances_Å": {"Re–O": 1.65}, "Hirshfeld_charge_e": -0.09, "Hirshfeld_spin": 0.02}, {"part": "F", "count": 1, "distances_Å": {"Re–F": 1.801}, "Hirshfeld_charge_e": -0.07, "Hirshfeld_spin": 0.03}], "angles_degrees": {"F–Re–O": [118], "O–Re–O": [109]}, "zero_point_energy_eV": 0.237, "harmonic_wavenumbers_cm⁻¹": "160 231 375 792 1105 1160", "atoms_Å": "Re 0.000 0.000 0.000; O -1.120 -0.964 -0.734; O 1.409 -0.846 0.139; F -0.532 0.997 1.403"}}, {"species": "ReO2F⁻", "spin": "doublet", "⟨S²⟩_in_ωB97M-V": 0.75, "spins_relaxed": ["doublet", "quartet"], "starts_relaxed": {"by the learned potential": 24, "by DFT": 9}, "in_ωB97X-D3(BJ)": {"parts": [{"part": "Re", "count": 1, "Hirshfeld_charge_e": 0.2, "Hirshfeld_spin": 0.83}, {"part": "O", "count": 2, "distances_Å": {"Re–O": 1.715}, "Hirshfeld_charge_e": -0.44, "Hirshfeld_spin": 0.04}, {"part": "F", "count": 1, "distances_Å": {"Re–F": 1.925}, "Hirshfeld_charge_e": -0.32, "Hirshfeld_spin": 0.08}], "angles_degrees": {"F–Re–O": [118], "O–Re–O": [124]}, "zero_point_energy_eV": 0.199, "harmonic_wavenumbers_cm⁻¹": "174 186 286 601 927 1028", "atoms_Å": "Re 0.000 0.000 0.000; O -1.170 -0.659 -1.067; O 1.640 -0.501 0.044; F -0.559 1.381 1.220"}}], "notes_on_the_results": {"doubts": ["CCSD(T) is unsure, since its triples move it by 0.68 eV for e⁻ + ReO2F → ReOF + O⁺ + 2 e⁻ (and over 0.6 eV for 2 more thresholds).", "The singlet of ReO2⁺ lies too close to its triplet to be sure of its spin.", "In the reference determinant of B2GP-PLYP-D3(BJ), ReO2F⁺ at the neutral's structure is a mixture of spins (⟨S²⟩ is 1.19, against 0.75 for a pure doublet), which makes B2GP-PLYP-D3(BJ) less sure.", "In ωB97M-V, ReO2F at the anion's structure is a mixture of spins (⟨S²⟩ is 0.24, against 0.00 for a pure singlet), and no energy is corrected for that."]}, "run_times": ["search over shapes, conformers and spins, with the learned potential OrbMol-v2, 3 runs (3 to 4 atoms): 13 to 17 s each on 4 vCPUs (AMD EPYC).", "ωB97X-D3(BJ) relaxations of a neutral species, with its vibrations, and its single points in four functionals and with spin–orbit coupling, and its ions at that structure, its Hartree–Fock orbitals and its dipole in small fields, in PySCF, 5 runs (1 to 4 atoms): 14 to 807 s each on 4 vCPUs (AMD EPYC).", "CCSD(T) in a quadruple-zeta basis, in PySCF, 6 runs (4 atoms): 168 to 470 s each on 16 vCPUs (AMD EPYC, Intel Xeon).", "search over the ions' shapes, conformers and spins, with the learned potential OrbMol-v2, 3 runs (3 to 4 atoms): 16 to 31 s each on 4 vCPUs (AMD EPYC).", "ωB97X-D3(BJ) relaxations of a cation, with its vibrations, and its single points in four functionals and with spin–orbit coupling, in PySCF, 5 runs (1 to 4 atoms): 7 to 621 s each on 4 vCPUs (AMD EPYC, Intel Xeon).", "ωB97X-D3(BJ) relaxations of an anion, with its vibrations, and its single points in four functionals and with spin–orbit coupling, in PySCF, 5 runs (1 to 4 atoms): 10 to 661 s each on 4 vCPUs (AMD EPYC, Intel Xeon).", "CCSD(T) in a quadruple-zeta basis, in PySCF, 12 runs (3 atoms): 134 to 300 s each on 8 vCPUs (AMD EPYC, Intel Xeon).", "CCSD(T) in a quadruple-zeta basis, in PySCF, 6 runs (1 atoms): 5 to 10 s each on 4 vCPUs (AMD EPYC).", "a repeat of two charges' ωB97M-V single points, for the orbital between them, in PySCF (4 atoms): 73 s on 4 vCPUs (AMD EPYC)."]}